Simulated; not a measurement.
{"film": "amorphous In–Ga–Zn oxide (In:Ga:Zn = 1:3:2)", "defect": "two H in an oxygen vacancy", "method": "Plane-wave PAW DFT in VASP 6.6.1, with the potentials In_d, Ga_d_GW, Zn, O and H, at 450 eV, in a periodic amorphous cell of about 72 metal atoms, made self-consistent at the one k-point (¼, ¼, ¼). Each run begins with a rough one in PBEsol, which in a charged cell gives a BRMIX warning, as it starts from neutral atoms. Every run is a single point at a structure that r²SCAN relaxed in our DFT code, in a cell that a learned potential had quenched. A defect's structure is a minimum from a search about one site. It needn't be the lowest there, nor its charge the stable one. The cell has one defect for about 100 O, and a uniform background cancels any charge. Its O are matched to the perfect film's by the least movement, which also names any vacant site, and a distance from the defect is from the nearest of that site and its H. r²SCAN and LAK are meta-GGAs, and HSE06 is a screened hybrid. A shift is a core electron's binding energy, as XPS sees it, less its element's mean in the perfect cell. An initial-state shift has no hole, and is that of the depth of r²SCAN's 1s level, for the metals too. A shift with the hole comes from the cost in total energy of taking an electron from one atom's O 1s, In 3d, Ga 2p or Zn 2p shell and out of the cell, while the valence electrons relax, without spin, and the atoms and the other core electrons are held. That cost less the 1s level's depth is set against its mean over eight O, or two atoms of that metal, drawn at random from the perfect cell, and the difference is added to the initial-state shift. A defect's cell is aligned with the perfect one on the levels of the half of the atoms that lie furthest from the defect. The atoms described are any hydroxyl's O, the nearest metal to any H on metal and, where electrons are trapped, the nearby metal or pair of metals whose spheres gain most s electrons in r²SCAN. Beside an H, those must also match the metals that hold the electrons in our DFT code. If that leaves no O or no metal, the most changed one is added, which is that within 4 Å whose 1s level the defect moves most, up or down. In, Ga and Zn count as bonded to O within 2.65, 2.35 and 2.5 Å, and to H within 2.45, 2.2 and 2.25, and H to O within 1.3. Sites with no such form, which can be most of them, give no value. Two sites that lead to one form count once, and a quantity is over those that have it in all its methods.", "film's_making": "The film is modelled by 8 cubic, periodic and stoichiometric cells of 168 atoms, with no surface and no hydrogen of their own. A learned potential cooled each from a melt, at 10 K/ps from 1,900 to 700 K, at no pressure. r²SCAN relaxed the cells to zero pressure, though a cube keeps a shear stress of about 1 GPa, and aged them: it put a vacancy (neutral, and +2) or a proton at each O, or a hydride beside each metal atom, relaxed, undid that and relaxed again, and kept any form that was over 0.04 eV lower with no O–O or metal–metal bond. A wider search can still find lower ones. A sputtered or ALD film isn't made so, and its structure may differ.", "known_errors": "An initial-state shift can have the wrong sign beside a defect: in our first 450 or so defects, r²SCAN's hole added 0.4 to 1.0 eV at a hydroxyl, and took 0.3 to 1.0 eV from a metal with trapped electrons, 0.2 ± 0.1 from a hydride's metal and 0.1 ± 0.2 from an O beside a vacancy. Beside a charged defect that was alone, with no free carriers, the shifts would be roughly 0.2 eV higher for each positive charge and lower for each negative one, which can be 100% of them, and that isn't added. The few drawn atoms leave the zero of the shifts with a hole unsure by about 0.04 eV, or 8% of a shift of 0.5 eV. In five defects' cells, a cutoff of 600 eV or four k-points moved r²SCAN's shifts by at most 0.01 eV, or 2% of their mean size. Between gases, such shifts were within about 5% of those of PySCF with all electrons, though each metal had only two or three gases. No larger cell was tried, and no second code has repeated a film.", "lab_check": "Against hydroxyls' measured O 1s shifts in eight crystalline hydroxides and oxyhydroxides, r²SCAN's were 14% (0.16 eV) off on average, mostly too small, which passes our bar of 25%. LAK's and HSE06's were 12% off. In amorphous InGaZnO₄, ZnGa₂O₄ and ZnAl₂O₄, seven separations of O 1s from a metal's line, less the same in that metal's own oxide, were 92% (0.23 eV) off in r²SCAN, which misses that bar, though the sources themselves scatter by 0.1 to 0.3 eV. The shifts of metal–metal bonds in GaSe and InSe had the right sign and were 33% too small, but are too few for a test. No shift at a vacancy or a hydride was checked.", "summary_of": "XPS shifts", "density_g/cm³": 5.48, "cells": 8, "the Ga 2p shift of the nearest metal to an H on metal at charge +2, with the hole, in eV": {"values": 7, "how_many_of_those_are_of_a_form_that": {"leaves a lasting rearrangement of the film": 1}, "mean": {"r²SCAN": 0.44, "LAK": 0.45, "HSE06": 0.46}, "standard_deviation": {"r²SCAN": 0.41, "LAK": 0.44, "HSE06": 0.44}, "least": {"r²SCAN": -0.19, "LAK": -0.2, "HSE06": -0.21}, "most": {"r²SCAN": 0.83, "LAK": 0.89, "HSE06": 0.9}}, "the Ga 2p shift of the nearest metal to an H on metal at charge 0, with the hole, in eV": {"values": 10, "how_many_of_those_are_of_a_form_that": {"leaves a lasting rearrangement of the film": 1, "relaxes to another structure in HSE06": 1}, "mean": {"r²SCAN": 0.06, "LAK": 0.07, "HSE06": 0.06}, "standard_deviation": {"r²SCAN": 0.29, "LAK": 0.3, "HSE06": 0.32}, "least": {"r²SCAN": -0.38, "LAK": -0.36, "HSE06": -0.42}, "most": {"r²SCAN": 0.54, "LAK": 0.57, "HSE06": 0.55}}, "the O 1s shift of a hydroxyl's O at charge +2, with the hole, in eV": {"values": 8, "how_many_of_those_are_of_a_form_that": {"leaves a lasting rearrangement of the film": 1}, "mean": {"r²SCAN": 1.54, "LAK": 1.67, "HSE06": 1.56}, "standard_deviation": {"r²SCAN": 0.56, "LAK": 0.56, "HSE06": 0.58}, "least": {"r²SCAN": 0.75, "LAK": 0.9, "HSE06": 0.76}, "most": {"r²SCAN": 2.32, "LAK": 2.46, "HSE06": 2.38}}, "the O 1s shift of the most changed O within 4 Å at charge 0, with the hole, in eV": {"values": 8, "how_many_of_those_are_of_a_form_that": {"leaves a lasting rearrangement of the film": 1, "relaxes to another structure in HSE06": 1}, "mean": {"r²SCAN": -0.27, "LAK": -0.28, "HSE06": -0.28}, "standard_deviation": {"r²SCAN": 0.43, "LAK": 0.45, "HSE06": 0.45}, "least": {"r²SCAN": -1.13, "LAK": -1.16, "HSE06": -1.18}, "most": {"r²SCAN": 0.41, "LAK": 0.42, "HSE06": 0.42}}, "the Zn 2p shift of the nearest metal to an H on metal at charge 0, with the hole, in eV": {"values": 4, "mean": {"r²SCAN": 0.27, "LAK": 0.23, "HSE06": 0.26}, "standard_deviation": {"r²SCAN": 0.3, "LAK": 0.33, "HSE06": 0.3}, "least": {"r²SCAN": -0.03, "LAK": -0.12, "HSE06": -0.04}, "most": {"r²SCAN": 0.68, "LAK": 0.68, "HSE06": 0.67}}, "the change from the perfect film in the mean initial-state shift of the O other than a hydroxyl's within 4 Å of the defect at charge +2, in eV": {"values": 8, "how_many_of_those_are_of_a_form_that": {"leaves a lasting rearrangement of the film": 1}, "mean": {"r²SCAN": 0.19}, "standard_deviation": {"r²SCAN": 0.1}, "least": {"r²SCAN": 0.06}, "most": {"r²SCAN": 0.34}}, "the change from the perfect film in the mean initial-state shift of the O within 4 Å of the defect at charge 0, in eV": {"values": 8, "how_many_of_those_are_of_a_form_that": {"leaves a lasting rearrangement of the film": 1, "relaxes to another structure in HSE06": 1}, "mean": {"r²SCAN": 0.03}, "standard_deviation": {"r²SCAN": 0.09}, "least": {"r²SCAN": -0.14}, "most": {"r²SCAN": 0.17}}, "the change from the perfect film in the number of the cell's O other than a hydroxyl's with an initial-state shift of over +0.8 eV at charge +2": {"values": 8, "how_many_of_those_are_of_a_form_that": {"leaves a lasting rearrangement of the film": 1}, "mean": {"r²SCAN": 1.38}, "standard_deviation": {"r²SCAN": 1.69}, "least": {"r²SCAN": -1.0}, "most": {"r²SCAN": 4.0}}, "the change from the perfect film in the number of the cell's O with an initial-state shift of over +0.8 eV at charge 0": {"values": 8, "how_many_of_those_are_of_a_form_that": {"leaves a lasting rearrangement of the film": 1, "relaxes to another structure in HSE06": 1}, "mean": {"r²SCAN": -0.12}, "standard_deviation": {"r²SCAN": 0.64}, "least": {"r²SCAN": -1.0}, "most": {"r²SCAN": 1.0}}}